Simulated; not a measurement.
{"material": "In₀.₀₆₂₅Al₀.₆₂₅Ga₀.₃₁₂₅N/GaN on GaN(0001)", "family": "junctions of wurtzite nitrides and oxides", "design": {"substrate": "GaN", "face": "0001", "first": "In0.0625Al0.625Ga0.3125N", "second": "GaN"}, "junction": "In₀.₀₆₂₅Al₀.₆₂₅Ga₀.₃₁₂₅N/GaN on GaN(0001)", "substrate": "GaN", "face": "0001", "method": "VASP. Each layer is strained to the substrate's lattice and relaxed in r²SCAN+rVV10. Its band edges are HSE06's, plus the shift that spin–orbit coupling gives the valence edge in r²SCAN. A superlattice of the two, relaxed in r²SCAN, lines them up. An alloy's conduction edge is the centre of its lowest unfolded valley.", "check_against_measurements": {"summary": "Against ten measured wurtzite junctions, all with GaN or ZnO as one side, changes in the barrier for holes were worse than predicting none. That comes from ScAlN on GaN, which missed a second-hand value (Jin et al., 2020, as quoted by Lonergan et al., 2026) by 0.79 eV. Our DFT code gives the same barrier within 0.01, and the cause is unchecked. Scandium was left out of these rules after that was seen. The other nine missed by 0.07 on average, where their measured barriers average only 0.11 and none is over 0.25, so they miss the bar too. Of four barriers for electrons, two came out at about half the measured value, and one at over twice it. Larger barriers are unchecked, and the gaps weren't scored.", "properties": {"barrier for electrons": {"bar": "missed, with only four measured junctions against the six needed, which were 0.18 eV off on barriers that average 0.33", "least_change_taken_as_resolved": "0.35 eV"}, "barrier for holes": {"bar": "missed, with an error in a change of 0.25 eV, or 0.09 without one junction with scandium, where predicting no change has 0.17 and the bar is half of that", "least_change_taken_as_resolved": "0.35 eV"}}, "failed": {"barrier for holes, counting one junction with scandium, which was then left out of the family": "an error in a change of 0.25 eV, against a bar of 0.09 and 0.17 for predicting no change"}}, "limits": "The atoms are at rest and the interfaces abrupt. Each layer is taken as coherent and uniform, whether or not it could be grown so. This method's gaps are mostly too small, by up to about 0.3 eV in cubic III–V compounds, 0.5 in cubic II–VI ones and 0.9 in ZnO, so it can close a narrow gap that is really open. On this polar face the layers' polarisation gives them fields. The barriers are the steps at the interfaces, without those. An alloy's small cell can split its top valence bands without any strain, which lifts its valence edge. The small cell also mixes the valleys, so the conduction edge can lie 0.3 eV above the cell's lowest level, and is then uncertain by about 0.1. The line-up is the mean over two cuts of the alloy's cell, of which the first is shown.", "definition": "A barrier is the step in energy that a carrier meets in passing from the first layer into the second, as the mean of the superlattice's two interfaces. For electrons it is the second layer's conduction edge less the first's, and for holes the first layer's valence edge less the second's.", "barriers_eV": {"HSE06": {"electrons": -0.521, "holes": -0.431}, "HSE06 with spin–orbit coupling": {"electrons": -0.521, "holes": -0.43}}, "alignment_as_calculated": "of type I, with both carriers in the second layer", "fields_along_0001_in_the_superlattices_layers_MV_per_cm": [2.4, -2.5], "first_layer": {"material": "In0.0625Al0.625Ga0.3125N", "cell": "one special quasirandom structure of 32 atoms", "unstrained_a_by_Vegards_law_A": 3.154, "mean_strain_in_plane_percent": 0.89, "strain_along_growth_axis_percent": -0.32, "mean_tensile_stress_in_plane_GPa": 4.1, "mean_bond_lengths_A": {"Al–N": 1.904, "Ga–N": 1.961, "In–N": 2.1}, "band_gap_eV": {"HSE06": 4.177, "HSE06 with spin–orbit coupling": 4.174}, "HSE06_valleys_above_conduction_edge_eV": {"Γ": [0.0], "U": [1.61, 1.62, 1.61], "K": [2.12], "M": [2.29, 2.3, 2.34]}, "r2SCAN_splitting_of_top_two_valence_bands_by_strain_and_the_cells_low_symmetry_eV": 0.038, "structure_before_relaxing": {"cell_A": [[6.364, 0.0, 0.0], [-3.182, 5.511, 0.0], [0.0, 0.0, 10.112]], "symbols": ["Al", "N", "Al", "N", "Ga", "N", "Al", "N", "Al", "N", "Al", "N", "Ga", "N", "Al", "N", "Ga", "N", "Al", "N", "Ga", "N", "Al", "N", "Al", "N", "Ga", "N", "Al", "N", "In", "N"], "positions_A": [[0.0, 1.837, 1.264], [0.0, 1.837, 3.16], [1.591, 0.919, 3.792], [1.591, 0.919, 0.632], [0.0, 1.837, 6.32], [0.0, 1.837, 8.216], [1.591, 0.919, 8.848], [1.591, 0.919, 5.688], [-1.591, 4.593, 1.264], [-1.591, 4.593, 3.16], [0.0, 3.674, 3.792], [0.0, 3.674, 0.632], [-1.591, 4.593, 6.32], [-1.591, 4.593, 8.216], [0.0, 3.674, 8.848], [0.0, 3.674, 5.688], [3.182, 1.837, 1.264], [3.182, 1.837, 3.16], [4.773, 0.919, 3.792], [4.773, 0.919, 0.632], [3.182, 1.837, 6.32], [3.182, 1.837, 8.216], [4.773, 0.919, 8.848], [4.773, 0.919, 5.688], [1.591, 4.593, 1.264], [1.591, 4.593, 3.16], [3.182, 3.674, 3.792], [3.182, 3.674, 0.632], [1.591, 4.593, 6.32], [1.591, 4.593, 8.216], [3.182, 3.674, 8.848], [3.182, 3.674, 5.688]]}, "structure_after_relaxing": {"cell_A": [[6.364, 0.0, 0.0], [-3.182, 5.511, 0.0], [0.0, 0.0, 10.133]], "symbols": ["Al", "N", "Al", "N", "Ga", "N", "Al", "N", "Al", "N", "Al", "N", "Ga", "N", "Al", "N", "Ga", "N", "Al", "N", "Ga", "N", "Al", "N", "Al", "N", "Ga", "N", "Al", "N", "In", "N"], "positions_A": [[-0.001, 1.837, 1.237], [-0.003, 1.839, 3.153], [1.578, 0.922, 3.761], [1.558, 0.894, 0.643], [-0.001, 1.841, 6.322], [-0.0, 1.839, 8.308], [1.596, 0.91, 8.864], [1.574, 0.925, 5.644], [-1.571, 4.601, 1.288], [-1.544, 4.619, 3.183], [0.002, 3.669, 3.759], [0.004, 3.678, 0.654], [-1.564, 4.605, 6.289], [-1.46, 4.666, 8.234], [0.005, 3.689, 8.86], [0.036, 3.68, 5.653], [3.186, 1.812, 1.29], [3.185, 1.792, 3.239], [4.786, 0.92, 3.773], [4.809, 0.89, 0.632], [3.182, 1.808, 6.288], [3.18, 1.685, 8.239], [4.765, 0.903, 8.85], [4.789, 0.884, 5.664], [1.574, 4.602, 1.291], [1.544, 4.623, 3.179], [3.179, 3.686, 3.774], [3.182, 3.715, 0.852], [1.564, 4.606, 6.287], [1.455, 4.666, 8.173], [3.172, 3.68, 8.858], [3.148, 3.696, 5.754]]}}, "second_layer": {"material": "GaN", "cell": "four atoms", "unstrained_a_by_Vegards_law_A": 3.182, "mean_strain_in_plane_percent": 0.0, "strain_along_growth_axis_percent": -0.0, "mean_tensile_stress_in_plane_GPa": 0.0, "mean_bond_lengths_A": {"Ga–N": 1.947}, "band_gap_eV": {"HSE06": 3.224, "HSE06 with spin–orbit coupling": 3.223}, "HSE06_valleys_above_conduction_edge_eV": {"Γ": [-0.0], "U": [2.18, 2.18, 2.18], "K": [3.11], "M": [3.15, 3.15, 3.15]}, "r2SCAN_splitting_of_top_two_valence_bands_eV": 0.004, "structure_before_relaxing": {"cell_A": [[3.182, 0.0, 0.0], [-1.591, 2.756, 0.0], [0.0, 0.0, 5.181]], "symbols": ["Ga", "N", "Ga", "N"], "positions_A": [[0.0, 1.837, 1.295], [0.0, 1.837, 3.238], [1.591, 0.919, 3.886], [1.591, 0.919, 0.648]]}, "structure_after_relaxing": {"cell_A": [[3.182, 0.0, 0.0], [-1.591, 2.756, 0.0], [0.0, 0.0, 5.181]], "symbols": ["Ga", "N", "Ga", "N"], "positions_A": [[0.0, 1.837, 1.291], [0.0, 1.837, 3.243], [1.591, 0.919, 3.881], [1.591, 0.919, 0.652]]}}, "superlattice_before_relaxing": {"cell_A": [[6.364, 0.0, 0.0], [-3.182, 5.511, 0.0], [0.0, 0.0, 30.742]], "symbols": ["Al", "N", "Al", "N", "Ga", "N", "Al", "N", "Al", "N", "Al", "N", "Ga", "N", "Al", "N", "Ga", "N", "Al", "N", "Ga", "N", "Al", "N", "Al", "N", "Ga", "N", "Al", "N", "In", "N", "Al", "N", "Al", "N", "Al", "N", "Al", "N", "Ga", "N", "Al", "N", "Al", "N", "Ga", "N", "Ga", "N", "Ga", "N", "Ga", "N", "Ga", "N", "Ga", "N", "Ga", "N", "Ga", "N", "Ga", "N", "Ga", "N", "Ga", "N", "Ga", "N", "Ga", "N", "Ga", "N", "Ga", "N", "Ga", "N", "Ga", "N", "Ga", "N", "Ga", "N", "Ga", "N", "Ga", "N", "Ga", "N", "Ga", "N", "Ga", "N", "Ga", "N"], "positions_A": [[-0.001, 1.837, 1.237], [-0.003, 1.839, 3.153], [1.578, 0.922, 3.761], [1.558, 0.894, 0.643], [-0.001, 1.841, 6.322], [-0.0, 1.839, 8.308], [1.596, 0.91, 8.864], [1.574, 0.925, 5.644], [-1.571, 4.601, 1.288], [-1.544, 4.619, 3.183], [0.002, 3.669, 3.759], [0.004, 3.678, 0.654], [-1.564, 4.605, 6.289], [-1.46, 4.666, 8.234], [0.005, 3.689, 8.86], [0.036, 3.68, 5.653], [3.186, 1.812, 1.29], [3.185, 1.792, 3.239], [4.786, 0.92, 3.773], [4.809, 0.89, 0.632], [3.182, 1.808, 6.288], [3.18, 1.685, 8.239], [4.765, 0.903, 8.85], [4.789, 0.884, 5.664], [1.574, 4.602, 1.291], [1.544, 4.623, 3.179], [3.179, 3.686, 3.774], [3.182, 3.715, 0.852], [1.564, 4.606, 6.287], [1.455, 4.666, 8.173], [3.172, 3.68, 8.858], [3.148, 3.696, 5.754], [-0.001, 1.837, 11.37], [-0.003, 1.839, 13.286], [1.578, 0.922, 13.894], [1.558, 0.894, 10.776], [-1.571, 4.601, 11.421], [-1.544, 4.619, 13.316], [0.002, 3.669, 13.892], [0.004, 3.678, 10.787], [3.186, 1.812, 11.423], [3.185, 1.792, 13.372], [4.786, 0.92, 13.906], [4.809, 0.89, 10.765], [1.574, 4.602, 11.424], [1.544, 4.623, 13.312], [3.179, 3.686, 13.907], [3.182, 3.715, 10.985], [0.0, 1.837, 16.49], [-0.0, 1.837, 18.442], [1.591, 0.919, 19.081], [1.591, 0.919, 15.852], [0.0, 1.837, 21.671], [-0.0, 1.837, 23.623], [1.591, 0.919, 24.261], [1.591, 0.919, 21.033], [0.0, 1.837, 26.852], [-0.0, 1.837, 28.804], [1.591, 0.919, 29.442], [1.591, 0.919, 26.213], [-1.591, 4.593, 16.49], [-1.591, 4.593, 18.442], [-0.0, 3.674, 19.081], [0.0, 3.674, 15.852], [-1.591, 4.593, 21.671], [-1.591, 4.593, 23.623], [-0.0, 3.674, 24.261], [0.0, 3.674, 21.033], [-1.591, 4.593, 26.852], [-1.591, 4.593, 28.804], [-0.0, 3.674, 29.442], [0.0, 3.674, 26.213], [3.182, 1.837, 16.49], [3.182, 1.837, 18.442], [4.773, 0.919, 19.081], [4.773, 0.919, 15.852], [3.182, 1.837, 21.671], [3.182, 1.837, 23.623], [4.773, 0.919, 24.261], [4.773, 0.919, 21.033], [3.182, 1.837, 26.852], [3.182, 1.837, 28.804], [4.773, 0.919, 29.442], [4.773, 0.919, 26.213], [1.591, 4.593, 16.49], [1.591, 4.593, 18.442], [3.182, 3.674, 19.081], [3.182, 3.674, 15.852], [1.591, 4.593, 21.671], [1.591, 4.593, 23.623], [3.182, 3.674, 24.261], [3.182, 3.674, 21.033], [1.591, 4.593, 26.852], [1.591, 4.593, 28.804], [3.182, 3.674, 29.442], [3.182, 3.674, 26.213]]}, "superlattice_after_relaxing": {"cell_A": [[6.364, 0.0, 0.0], [-3.182, 5.511, 0.0], [0.0, 0.0, 30.742]], "symbols": ["Al", "N", "Al", "N", "Ga", "N", "Al", "N", "Al", "N", "Al", "N", "Ga", "N", "Al", "N", "Ga", "N", "Al", "N", "Ga", "N", "Al", "N", "Al", "N", "Ga", "N", "Al", "N", "In", "N", "Al", "N", "Al", "N", "Al", "N", "Al", "N", "Ga", "N", "Al", "N", "Al", "N", "Ga", "N", "Ga", "N", "Ga", "N", "Ga", "N", "Ga", "N", "Ga", "N", "Ga", "N", "Ga", "N", "Ga", "N", "Ga", "N", "Ga", "N", "Ga", "N", "Ga", "N", "Ga", "N", "Ga", "N", "Ga", "N", "Ga", "N", "Ga", "N", "Ga", "N", "Ga", "N", "Ga", "N", "Ga", "N", "Ga", "N", "Ga", "N", "Ga", "N"], "positions_A": [[-0.002, 1.839, 1.263], [-0.003, 1.838, 3.163], [1.579, 0.918, 3.75], [1.553, 0.898, 0.677], [-0.002, 1.838, 6.316], [-0.001, 1.838, 8.303], [1.595, 0.909, 8.868], [1.577, 0.92, 5.634], [-1.589, 4.593, 1.263], [-1.559, 4.61, 3.16], [0.002, 3.67, 3.747], [-0.001, 3.673, 0.693], [-1.562, 4.603, 6.292], [-1.46, 4.664, 8.235], [0.005, 3.687, 8.868], [0.036, 3.682, 5.642], [3.183, 1.836, 1.267], [3.183, 1.8, 3.219], [4.783, 0.915, 3.76], [4.81, 0.898, 0.673], [3.182, 1.803, 6.29], [3.18, 1.683, 8.24], [4.765, 0.902, 8.857], [4.785, 0.879, 5.653], [1.587, 4.594, 1.259], [1.556, 4.613, 3.152], [3.177, 3.683, 3.786], [3.182, 3.715, 0.684], [1.562, 4.605, 6.291], [1.455, 4.665, 8.175], [3.172, 3.678, 8.869], [3.147, 3.694, 5.755], [-0.0, 1.836, 11.389], [-0.0, 1.839, 13.309], [1.584, 0.92, 13.926], [1.555, 0.894, 10.778], [-1.569, 4.603, 11.433], [-1.54, 4.624, 13.323], [0.0, 3.674, 13.919], [0.004, 3.675, 10.793], [3.184, 1.808, 11.434], [3.183, 1.788, 13.379], [4.782, 0.92, 13.928], [4.811, 0.889, 10.771], [1.572, 4.602, 11.439], [1.542, 4.625, 13.327], [3.183, 3.686, 13.908], [3.182, 3.714, 10.995], [0.001, 1.84, 16.476], [0.001, 1.84, 18.435], [1.592, 0.92, 19.072], [1.586, 0.921, 15.82], [0.001, 1.838, 21.668], [0.001, 1.837, 23.629], [1.593, 0.919, 24.265], [1.592, 0.92, 21.032], [0.001, 1.838, 26.858], [0.0, 1.839, 28.815], [1.588, 0.917, 29.456], [1.593, 0.919, 26.225], [-1.585, 4.597, 16.475], [-1.587, 4.596, 18.435], [0.001, 3.676, 19.074], [0.001, 3.672, 15.815], [-1.591, 4.594, 21.666], [-1.59, 4.593, 23.627], [0.001, 3.675, 24.263], [0.001, 3.675, 21.033], [-1.59, 4.592, 26.858], [-1.589, 4.592, 28.817], [-0.0, 3.674, 29.461], [0.001, 3.675, 26.221], [3.183, 1.834, 16.47], [3.183, 1.836, 18.432], [4.774, 0.92, 19.072], [4.78, 0.921, 15.821], [3.183, 1.839, 21.666], [3.183, 1.838, 23.626], [4.773, 0.919, 24.265], [4.774, 0.92, 21.032], [3.182, 1.838, 26.864], [3.182, 1.838, 28.829], [4.777, 0.917, 29.455], [4.772, 0.919, 26.226], [1.586, 4.597, 16.475], [1.589, 4.596, 18.435], [3.183, 3.676, 19.065], [3.183, 3.679, 15.864], [1.593, 4.594, 21.666], [1.592, 4.593, 23.627], [3.183, 3.674, 24.264], [3.183, 3.675, 21.027], [1.591, 4.592, 26.858], [1.589, 4.592, 28.817], [3.182, 3.678, 29.459], [3.183, 3.674, 26.224]]}, "run_times": ["r²SCAN+rVV10 relaxation of a strained layer in VASP, 2 runs (4 to 32 atoms): 84 to 952 s each on 16 vCPUs (AMD EPYC, Intel Xeon).", "r²SCAN and HSE06 levels of a strained layer in VASP, 2 runs (4 to 32 atoms): 319 to 1,341 s each on 16 vCPUs (AMD EPYC).", "r²SCAN levels of a strained layer, without and with spin–orbit coupling, in VASP, 2 runs (4 to 32 atoms): 88 to 480 s each on 16 vCPUs (AMD EPYC).", "r²SCAN relaxation of the superlattice in VASP, 2 runs (96 atoms): 1,888 to 3,293 s each on 60 vCPUs (AMD EPYC)."]}